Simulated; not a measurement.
{"formula": "NbAlB", "space_group": "Cmcm", "property": "relaxed structure and formation energy", "method": {"name": "r²SCAN", "program": "dft", "known_error": "On alloys and other crystals with few anions or none in our tests, it missed measured formation enthalpies by 0.05 eV per atom and volumes by 1.5% on average. Its competing phases and elements may have used any of our builds. Put on one zero, their energies agreed within 0.13 meV per atom in nine of ten, but about one magnetic run in fifty ended in another state."}, "notes": ["A learned potential took the relaxation's first steps, and DFT finished it. No distortion of lower symmetry was looked for, except any that an order of spins or orbitals brings, so the crystal may be unstable against one.", "The hull is built from a list of measured and predicted phases of these elements, in the same method. Most of those were relaxed by a learned potential and then loosely by DFT, which in a few left the potential's cell as it was.", "In our tests the cohesive energies of 22 transition metals missed by 0.4 eV per atom on average, and a compound carries its elements' errors in proportion.", "The states at the Fermi level are averaged over about 0.1 eV.", "The formation energy is relative to bcc Nb, fcc Al and α-rhombohedral B.", "Our list of phases has no other structure of this formula, so none was compared."], "structure": {"cell": {"a": 3.33, "b": 14.638, "c": 3.109}, "sites": [["Nb", "4c", 0, 0.0885, 0.25], ["Al", "4c", 0, 0.2992, 0.25], ["B", "4c", 0, 0.4697, 0.25]], "relaxed_in": "r²SCAN", "before_relaxation": {"source": "a calculated one from the Alexandria database", "space_group": "Cmcm", "cell": {"a": 3.355, "b": 14.672, "c": 3.127}, "sites": [["Nb", "4c", 0, 0.0885, 0.25], ["Al", "4c", 0, 0.2994, 0.25], ["B", "4c", 0, 0.4699, 0.25]]}}, "values": {"formation_energy_eV_per_atom": -0.585, "energy_above_hull_meV_per_atom": 84, "cohesive_energy_eV_per_atom": 5.99, "band_gap_eV": 0.0, "states_at_fermi_level_per_eV_per_atom": 0.38, "unenhanced_sommerfeld_coefficient_mJ_per_K2_per_mol_of_atoms": 0.9, "density_g_per_cm3": 5.73, "volume_Å3_per_atom": 12.63, "magnetic_order": "none", "dimensions_of_bonding": 3, "is_polar": false, "nearest_neighbours_Å": {"B–B": 1.79, "Nb–B": 2.41, "Al–B": 2.49}, "neighbours": {"Nb": "6 B (2 at 2.41 and 4 at 2.43 Å), 5 Al (4 at 2.81 and 1 at 3.08 Å) and 6 Nb (2 at 3.02, 2 at 3.11 and 2 at 3.33 Å)", "Al": "1 B at 2.49 Å, 6 Al (4 at 2.70 and 2 at 3.11 Å) and 5 Nb (4 at 2.81 and 1 at 3.08 Å)", "B": "2 B at 1.79 Å (121° apart), 6 Nb (2 at 2.41 and 4 at 2.43 Å) and 1 Al at 2.49 Å"}, "lowest_mixture_of_other_formulas": [{"formula": "Nb2B3", "space_group": "Cmcm", "share_of_atoms": 0.556, "formation_energy_eV_per_atom": -0.819, "structure_is_from": "the Materials Project"}, {"formula": "NbAl3", "space_group": "I4/mmm", "share_of_atoms": 0.444, "formation_energy_eV_per_atom": -0.481, "structure_is_from": "the Materials Project"}], "energy_above_that_mixture_meV_per_atom": 84}, "notes_on_the_results": {"notes": ["No lower state came from starting with parallel or opposed spins."]}, "run_times": {"relaxation_and_ground_state": ["The learned potential PET-MAD, first guess at the structure, which DFT may not use (6 atoms): 14 s on 4 vCPUs (Intel Xeon).", "r²SCAN single point, 8 runs (6 atoms): from 6 s (432 k-points, light settings) to 12 s (1,200 k-points) on 4 vCPUs, summing to 77 s.", "r²SCAN single point, 4 runs (12 atoms, spin-polarised, light settings): from 5 s to 6 s (both of those: 216 k-points) on 16 vCPUs (AMD EPYC), summing to 23 s.", "r²SCAN relaxation (6 atoms, 512 k-points, 7 steps): 14 s on 4 vCPUs (Intel Xeon).", "r²SCAN relaxation (6 atoms, 1,200 k-points, 5 steps): 7 s on 16 vCPUs (AMD EPYC).", "r²SCAN single point with band energies (6 atoms, 576 k-points, bands at 456 k-points): 7 s on 16 vCPUs (AMD EPYC).", "Together these used 17 vCPU-minutes."]}}